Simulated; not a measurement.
{"formula": "ScAl3C3", "space_group": "P6_3/mmc", "property": "spin–orbit splittings at the band edges", "method": {"name": "r²SCAN with spin–orbit coupling", "program": "dft", "known_error": "In our tests on 11 semiconductors with no atom heavier than tellurium, r²SCAN's split-off energies were typically 5% under the measured ones (in Carrier and Wei, arXiv:cond-mat/0403409), while its gaps are usually too narrow, and its spin splittings have had only one test against measurement (Sakano et al., arXiv:1205.3005)."}, "notes": ["The bands, and so the gap, were made self-consistent with spin–orbit coupling, with no atom moved.", "The crystal has an inversion, which with time reversal keeps every level twofold, so no band's spins are split.", "The remaining notes are on the crystal's structure and ground state.", "In an intermetallic compound, boride, carbide or silicide of a transition metal, the gap in r²SCAN can be too wide as well as too narrow."], "structure": {"cell": {"a": 3.346, "c": 16.722}, "sites": [["Sc", "2a", 0, 0, 0], ["Al", "2c", "1/3", "2/3", 0.25], ["Al", "4f", "1/3", "2/3", 0.6295], ["C", "2d", "1/3", "2/3", 0.75], ["C", "4f", "1/3", "2/3", 0.0869]], "relaxed_in": "r²SCAN", "starting_structure": "a calculated one from the Materials Project"}, "values": {"r²SCAN_gap_without_the_coupling_eV": 0.29, "r²SCAN_gap_with_the_coupling_eV": 0.29, "valence_top_at": "Γ", "conduction_bottom_at": "M", "valence_spin_splitting_meV": 0, "valence_spin_splitting_coefficient_α_eV_Å": 0, "conduction_spin_splitting_meV": 0, "conduction_spin_splitting_coefficient_α_eV_Å": 0}, "ground_state": {"method": "r²SCAN", "program": "dft", "energy_above_hull_meV_per_atom": 0, "magnetic_order": "none"}, "notes_on_the_results": {"notes": ["Without the coupling, neither edge is a threefold level that lies clear of the other bands, so no split-off energy is given.", "The remaining notes are on the crystal's structure and ground state.", "The crystal's relaxation began in space group P6_3mc with 14 atoms in the primitive cell, and ended within 0.03 Å of the higher symmetry of space group P6_3/mmc."]}, "run_times": {"this_property": ["r²SCAN+SOC single point with band energies (14 atoms, 128 k-points, with a search for the band edges over many further k-points): 9 s on 16 vCPUs (AMD EPYC)."]}}